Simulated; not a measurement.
{"formula": "Ba4SbP", "space_group": "C2/c", "property": "electric field gradients and quadrupole couplings", "method": {"name": "r²SCAN+rVV10", "program": "dft", "known_error": "In our tests on 74 crystals, 83 quadrupole couplings of various elements lay typically 10% from the measured ones, and within 25% four times in five, though small ones can be far off."}, "notes": ["The gradients are for atoms at rest. Vzz is the tensor's principal value of largest size. A coupling is the size of eQVzz/h, for the isotope's tabulated quadrupole moment Q (Stone, IAEA, INDC(NDS)-0833, 2021). A site's number counts its element's sites in the structure's order.", "Spin–orbit coupling is left out, which can move the gradients at and beside Sb. In our tests it moved some heavy elements' by next to nothing, and Bi's in Bi₂Se₃ by over half."], "caution": "Some of these results are doubtful; see the notes after them.", "values": {"sites": {"Ba1": {"Vzz_1e21_V_per_m2": -8.25, "asymmetry": 0.92, "isotope": "137Ba", "quadrupole_coupling_size_MHz": 47.1, "highest_NQR_line_MHz": 26.7}, "Ba2": {"Vzz_1e21_V_per_m2": 13.1, "asymmetry": 0.82, "isotope": "137Ba", "quadrupole_coupling_size_MHz": 75.0, "highest_NQR_line_MHz": 41.5}, "Sb": {"Vzz_1e21_V_per_m2": 4.86, "asymmetry": 0.91, "Vzz_axis": "at 48° to its shortest bond (to Ba)", "isotope": "121Sb", "quadrupole_coupling_size_MHz": 63.8, "highest_NQR_line_MHz": 17.1}, "P": {"Vzz_1e21_V_per_m2": -1.01, "asymmetry": 0.07}}}, "structure": {"cell": {"a": 10.567, "b": 14.448, "c": 8.033, "beta": 125.79}, "sites": [["Ba", "8f", 0.1087, 0.17, 0.0849], ["Ba", "8f", 0.2142, 0.4391, 0.2808], ["Sb", "4e", 0, 0.6363, 0.25], ["P", "4e", 0, 0.9957, 0.25]], "relaxed_in": "r²SCAN+rVV10", "starting_structure": "a calculated one from the Alexandria database"}, "ground_state": {"method": "r²SCAN+rVV10", "program": "dft", "energy_above_hull_meV_per_atom": 61, "magnetic_order": "none"}, "notes_on_the_results": {"notes": ["By Löwdin's projections, Sb's p orbital along the axis of Vzz holds 1.30 electrons, and the two across it 1.32 each on average. These counts move charge from anions to cations, so they compare only between sites with like neighbours, and to about 0.03 electron. In our tests an imbalance of under 0.2 electron followed the gradient poorly.", "At Ba1, Ba2 and P, a coarser mesh of k-points may change the gradient by up to a quarter, or by 0.04 × 10²¹ V/m² where it is small.", "Where the asymmetry is near 1, Vzz's sign and axis say little."]}, "run_times": {"this_property": ["r²SCAN+rVV10 single point with electric field gradients, 2 runs (12 atoms): 17 s (192 k-points) and 30 s (392 k-points) on 16 vCPUs (AMD EPYC).", "r²SCAN+rVV10 single point (12 atoms, 192 k-points): 23 s on 16 vCPUs (AMD EPYC).", "Together these used 19 vCPU-minutes."]}}